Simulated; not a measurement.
{"formula": "CuAl2Si2O7F2", "space_group": "Pnma", "property": "surface energy and band edges", "of": {"face": "(0 1 1)", "termination": "O (out of SiO), with F (out of AlOF) at 0.47 Å, half a plane of O at 1.12 Å, Si at 1.32 Å, O at 1.60 Å, AlO (out of AlOF) at 1.74 Å, Si (out of SiO) at 2.25 Å and O at 2.53 Å beneath it as cut"}, "method": {"name": "r²SCAN on a slab, with HSE06 for the band edges that are marked so", "program": "dft"}, "notes": ["The cut isn't flat, but goes round some atoms.", "The cut breaks 9.1 Al–O (1.91 Å), 3.0 Al–F (1.81 Å) and 3.0 Cu–O (2.41 Å) bonds per nm², for the two new faces together.", "The slab is bare and stoichiometric. A learned potential (PET-OMat) chose its cut and starting positions, from which r²SCAN relaxed it, with its middle held.", "The remaining notes are on the crystal's structure and ground state.", "r²SCAN can choose the wrong magnetic order, or give one to a crystal that really has none."], "caution": "Some of these results are doubtful; see the notes after them.", "values": {"surface_energy_J_per_m2": null, "ionisation_energy_eV": null, "electron_affinity_eV": null}, "structure": {"cell": {"a": 8.866, "b": 14.056, "c": 4.757}, "sites": [["Cu", "4c", 0.1449, 0.25, 0.1381], ["Al", "8d", 0.1312, 0.0498, 0.0957], ["Si", "8d", 0.0616, 0.6464, 0.4044], ["O", "4c", 0.4753, 0.25, 0.7564], ["O", "8d", 0.0134, 0.5582, 0.2001], ["O", "8d", 0.0343, 0.1438, 0.3043], ["O", "8d", 0.2425, 0.6464, 0.4666], ["F", "8d", 0.2463, 0.5316, 0.8952]], "relaxed_in": "r²SCAN", "starting_structure": "a calculated one from the Materials Project", "slab": {"atoms": 280, "thickness_A": 22.5, "surface_cell": {"a": 8.87, "b": 14.84, "gamma": 90.0}}}, "ground_state": {"method": "r²SCAN", "program": "dft", "energy_above_hull_meV_per_atom": 7, "magnetic_order": "antiferromagnetic"}, "notes_on_the_results": {"notes": ["The slab, or the cell that it's set against, may not have kept the crystal's state of spins and orbitals, since the slab has under a quarter of that cell's gap. So its figures are unreliable, and none is given as a value.", "The remaining notes are on the crystal's structure and ground state.", "Without a U, the gap in r²SCAN of a compound with moments on an open d shell can be several times too narrow."], "on_the_method": {"known_error": "None applies, since it gives no value."}}, "run_times": {"this_property": ["The learned potential PET-OMat, first guess at the structure, which DFT may not use (56 atoms): 8 s on 4 vCPUs (AMD EPYC).", "The learned potential PET-OMat, screening and relaxations of candidate slabs, 6 runs: from 10 s (at most 96 atoms) to 20 min (at most 200 atoms, 11 faces) on 16 vCPUs (Intel Xeon), summing to 34 min.", "r²SCAN relaxation in a fixed cell, 5 runs (spin-polarised, cell with vacuum): from 49 s (56 atoms, 8 k-points, 6 steps) to 9.5 min (168 atoms, 15 k-points, 5 steps) on 16 vCPUs (Intel Xeon), summing to 26 min.", "r²SCAN relaxation in a fixed cell, 2 runs (280 atoms, spin-polarised, cell with vacuum, 6 steps): 8.8 min (6 k-points) and 15 min (15 k-points) on 32 vCPUs (Intel Xeon).", "r²SCAN single point, 11 runs (spin-polarised): from 12 s (56 atoms, 6 k-points, cell with vacuum) to 19 min (168 atoms, 28 k-points, cell with vacuum) on 16 vCPUs, summing to 46 min.", "r²SCAN single point (280 atoms, 28 k-points, spin-polarised, cell with vacuum): 21 min on 32 vCPUs (Intel Xeon).", "r²SCAN single point with band energies, 3 runs (spin-polarised): from 12 s (56 atoms, 18 k-points, bands at 1 k-point) to 16 min (280 atoms, 8 k-points, bands at 14 k-points, cell with vacuum) on 16 vCPUs, summing to 20 min.", "r²SCAN single point with band energies (280 atoms, 28 k-points, bands at 14 k-points, spin-polarised, cell with vacuum): 23 min on 32 vCPUs (Intel Xeon).", "HSE06 single point with band energies (56 atoms, 18 k-points, bands at 5 k-points, spin-polarised): 1.7 min on 32 vCPUs (Intel Xeon).", "HSE06 single point, 2 runs (spin-polarised, cell with vacuum): 75 s (56 atoms, 6 k-points) and 40 min (168 atoms, 4 k-points) on 16 vCPUs.", "HSE06 single point (168 atoms, 6 k-points, spin-polarised, cell with vacuum): 28 min on 32 vCPUs (Intel Xeon).", "Together these used 97 vCPU-hours.", "These runs were for 3 cuts of its faces together."]}}